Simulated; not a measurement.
{"formula": "Cr3Si", "space_group": "Pm-3n", "property": "the elastic constants, and the bulk, shear and Young's moduli", "method": {"name": "small strains, starting from the crystal as relaxed in LDA", "program": "our DFT code", "run_in": "LDA", "as_run": ["Our DFT code strained the relaxed crystal, in LDA."], "in_general": "The cell is strained slightly along each independent direction, its atoms are relaxed, and the elastic constants are read from the stresses, in the ground state's own method and magnetic order. The moduli are Hill's means for a dense polycrystal at 0 K. They say how a perfect crystal gives at first, and nothing of when it yields or breaks. Our DFT code, VASP or ABINIT gives the forces and stresses, and our own scripts fit the constants to them. Outside our DFT code they also relax the atoms, and they correct VASP's stress for its cutoff."}, "notes": ["Our DFT code strained the relaxed crystal, in LDA."], "values": {"bulk_modulus_in_GPa": 283, "shear_modulus_in_GPa": 172, "Young's_modulus_in_GPa": 428}, "structure": {"cell": {"a": 4.427}, "sites": [["Cr", "6c", 0.25, 0, 0.5], ["Si", "2a", 0, 0, 0]], "relaxed_in": "LDA", "starting_structure": "a measured one from the Crystallography Open Database"}, "notes_on_the_results": {"notes": ["Elastic constants in GPa (atoms relaxed under strains of about 2%): C₁₁ = 542, C₁₂ = 154, C₄₄ = 158.", "A polycrystal, by Hill's mean: bulk modulus 283 GPa, shear modulus 172 GPa, Young's modulus 428 GPa, Poisson's ratio 0.25."]}, "run_times": {"this_calculation": ["Our DFT code, LDA relaxation in a fixed cell for the elastic constants, 2 runs (8 atoms, 15×15×15 k-mesh): 21 s (3 steps) and 24 s (4 steps) on 16 vCPUs (AMD EPYC)."]}}